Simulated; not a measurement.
{"formula": "Sc2ZrC2", "space_group": "R-3m", "property": "relaxed structure and formation energy", "method": {"name": "r²SCAN", "program": "dft", "known_error": "On alloys and other crystals with few anions or none in our tests, it missed measured formation enthalpies by 0.05 eV per atom and volumes by 1.5% on average. Its competing phases and elements may have used any of our builds. Put on one zero, their energies agreed within 0.13 meV per atom in nine of ten, but about one magnetic run in fifty ended in another state."}, "notes": ["A learned potential took the relaxation's first steps, and DFT finished it. No distortion of lower symmetry was looked for, except any that an order of spins or orbitals brings, so the crystal may be unstable against one.", "The hull is built from a list of measured and predicted phases of these elements, in the same method. Most of those were relaxed by a learned potential and then loosely by DFT, which in a few left the potential's cell as it was.", "In our tests the cohesive energies of 22 transition metals missed by 0.4 eV per atom on average, and a compound carries its elements' errors in proportion.", "The states at the Fermi level are averaged over about 0.1 eV.", "Our list of phases has no other structure of this formula, so none was compared."], "caution": "Some of these results are doubtful; see the notes after them.", "values": {"formation_energy_eV_per_atom": -0.74, "energy_above_hull_meV_per_atom": 8, "cohesive_energy_eV_per_atom": 6.54, "band_gap_eV": 0.0, "states_at_fermi_level_per_eV_per_atom": 0.41, "unenhanced_sommerfeld_coefficient_mJ_per_K2_per_mol_of_atoms": 0.96, "density_g_per_cm3": 4.19, "volume_Å3_per_atom": 16.27, "magnetic_order": "none", "dimensions_of_bonding": 3, "is_polar": false, "nearest_neighbours_Å": {"Sc–C": 2.24, "Zr–C": 2.38}, "neighbours": {"Sc": "3 C at 2.24 Å, 3 Zr at 3.20 Å and 6 Sc at 3.33 Å", "Zr": "6 C at 2.38 Å, 6 Sc at 3.20 Å and 6 Zr at 3.33 Å [ZrC₆ octahedron]", "C": "3 Sc at 2.24 Å and 3 Zr at 2.38 Å"}, "lowest_mixture_of_other_formulas": [{"formula": "Sc2C", "space_group": "R-3m", "share_of_atoms": 0.6, "formation_energy_eV_per_atom": -0.579, "structure_is_by_analogy": true}, {"formula": "ZrC", "space_group": "Fm-3m", "share_of_atoms": 0.4, "formation_energy_eV_per_atom": -1.003, "structure_is_from": "the Materials Project"}], "energy_above_that_mixture_meV_per_atom": 8}, "structure": {"cell": {"a": 3.331, "c": 25.391}, "sites": [["Sc", "6c", 0, 0, 0.2324], ["Zr", "3a", 0, 0, 0], ["C", "6c", 0, 0, 0.3887]], "relaxed_in": "r²SCAN", "before_relaxation": {"source": "a calculated one, made by putting other elements into a structure from the Materials Project or the Crystallography Open Database and relaxing it with the learned potential PET-OMat", "space_group": "R-3m", "cell": {"a": 3.326, "c": 25.284}, "sites": [["Sc", "6c", 0, 0, 0.2312], ["Zr", "3a", 0, 0, 0], ["C", "6c", 0, 0, 0.389]]}}, "notes_on_the_results": {"notes": ["In a separate calculation of its elastic constants at 0 K, a strain lowered the structure's energy, so it came out mechanically unstable. These values are for it undistorted.", "Through its 3 C, Sc shares edges with 3 Zr, and corners with 6 Sc (Sc–C–Sc 96°) and 3 Zr. Through its 6 C, Zr shares edges with 6 Sc and 6 Zr, and corners with 6 Sc.", "The strongest bonds, judged by their lengths, form layers, but the longer bonds between those add up to enough for the network to count as three-dimensional. They wouldn't if all were about 0.1 Å longer, so calling it three-dimensional says little about how firmly the layers hold.", "The formation energy is relative to hcp Sc (ferromagnetic in r²SCAN, unlike the real metal; the moments lower that metal by about 40 meV per Sc atom), ω-Zr (lower in r²SCAN than its usual form) and graphite.", "The relaxed crystal is itself among the listed phases, one from Alexandria.", "No lower state came from starting with parallel or opposed spins."]}, "run_times": {"relaxation_and_ground_state": ["r²SCAN single point, 9 runs: from 6 s (5 atoms, 432 k-points, light settings) to 17 s (10 atoms, 256 k-points, spin-polarised, light settings) on 4 vCPUs (AMD EPYC), summing to 87 s.", "r²SCAN single point, 2 runs (10 atoms, 216 k-points, spin-polarised, light settings): 11 to 14 s each on 16 vCPUs (AMD EPYC).", "r²SCAN relaxation, 2 runs (5 atoms, 578 k-points): 11 s (6 steps) and 12 s (4 steps) on 4 vCPUs (AMD EPYC).", "r²SCAN relaxation (5 atoms, 1,250 k-points, 6 steps): 11 s on 16 vCPUs (AMD EPYC).", "r²SCAN single point with band energies (5 atoms, 675 k-points, bands at 276 k-points): 17 s on 4 vCPUs (AMD EPYC).", "Together these used 18 vCPU-minutes."]}}